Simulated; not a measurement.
{"formula": "U2Re2C3", "space_group": "C2/m", "property": "orbital make-up of the electronic states", "method": {"name": "r²SCAN, with Löwdin's projections of the states", "program": "our DFT code", "known_error": "In our tests on 61 crystals, our DFT code and VASP agreed within 0.05 eV on a centre and 1 point on a share nine times in ten, but another choice of orbitals often changes a share by 10 to 60% of itself, and typically moves a centre by 0.1 eV, or by 0.3 for an early metal's d and 0.7 for a metal's p."}, "notes": ["Our DFT code projects the states on free atoms' orbitals, made orthogonal by Löwdin's method, and our own script averages over energy, so counts and shares are approximate.", "A shell's centre is the mean energy of the middle 80% of its filled states, over all its element's atoms, and its marks are the means around their 10% and 90% points. Its count includes its share of the bonds, so a formally empty shell has one too.", "Energies are from the Fermi level, and states are counted down to −12 eV, or −17 for U 6d and C 2p. A shell may have gaps between its marks, so its centre is a mean and needn't be a level. Weight in a distant band can pull a mark far out, and the centre too.", "In reality the 5f states of U are much changed by spin–orbit coupling and by correlation, which are left out, so their figures are only a rough guide.", "Densities of states are of both spins, and are converged to about 5%, except beside narrow peaks and in dips. Those at the Fermi level are averaged over about 0.1 eV, so beside a steep edge they take in its tail.", "The rest of the states lies in shells that aren't named, such as most elements' outer s, or in no orbital, as between the atoms. Most metals' empty p shells aren't projected on, so their neighbours' counts and shares take in part of that weight.", "The d shell of U is wide enough to take in part of the neighbours' states, so its weight in the filled states and at the Fermi level can be too high.", "These states are calculated without spin–orbit coupling, which would split Re 5d.", "The remaining notes are on the crystal's structure and ground state.", "A partly filled 5f shell has several states in r²SCAN, and a calculation can end in one that is up to 0.1 eV per atom above the lowest, with another gap and another ranking of the magnetic orders. In our tests, r²SCAN's volumes for metals with moments on uranium ran from 4% too small to 7% too large. In our tests against measurement, r²SCAN bound uranium's carbides too weakly, by 0.05 to 0.3 eV per atom, and most where they have least carbon.", "DFT can miss strong correlation in the 5f bands of uranium, so the real states at the Fermi level may be quite different.", "r²SCAN can give a metal moments that are too large, or that the real one lacks, and can choose the wrong order."], "caution": "The crystal's structure or ground state is in some doubt; see the notes after the results.", "values": {"filled_shells": {"U 6d": {"electrons_per_atom": 2.7, "centre_eV": null, "lower_mark_eV": null, "upper_mark_eV": -0.8}, "U 5f": {"electrons_per_atom": 2.8, "centre_eV": -1.01, "lower_mark_eV": -3.6, "upper_mark_eV": -0.2}, "Re 5d": {"electrons_per_atom": 5.4, "centre_eV": -3.8, "lower_mark_eV": -7.1, "upper_mark_eV": -1.0}, "C 2p": {"electrons_per_atom": 3.0, "centre_eV": -4.38, "lower_mark_eV": -6.5, "upper_mark_eV": -1.6}}, "states_at_the_fermi_level_per_eV_per_atom": 0.49, "mean_states_per_eV_per_atom_in_ranges_from_the_fermi_level": {"−1.5 to 0 eV": 0.79, "−0.3 to 0 eV": 0.81, "0 to 0.3 eV": 0.52, "0 to 1.5 eV": 1.29}, "shares_at_the_fermi_level_percent": {"U 5f": 58, "Re 5d": 22, "U 6d": 10, "C 2p": 7, "the rest": 4}, "states_at_the_fermi_level_per_eV_per_atom_of_its_element": {"U 6d": 0.16, "U 5f": 0.98, "Re 5d": 0.38, "C 2p": 0.079}}, "structure": {"cell": {"a": 11.414, "b": 3.116, "c": 5.662, "beta": 104.42}, "sites": [["U", "4i", 0.3982, 0, 0.6674], ["Re", "4i", 0.1564, 0, 0.8823], ["C", "2a", 0, 0, 0], ["C", "4i", 0.2569, 0, 0.2589]], "relaxed_in": "r²SCAN", "starting_structure": "a calculated one from the Materials Project"}, "ground_state": {"method": "r²SCAN", "program": "our DFT code", "energy_above_hull_meV_per_atom": 109, "magnetic_order": "antiferromagnetic"}, "notes_on_the_results": {"notes": ["Part of U 6d lies far down, among the s bands, which pull its lower mark down to −10.4 eV, and can pull its centre too, which comes out at −3.90 eV, so neither is given as a value.", "Within 1.5 eV of the Fermi level the density of states, per eV and atom and averaged over about 0.1 eV, is highest (1.99) at the upper end of that range. Within 1.5 eV of the Fermi level it is lowest (0.46) at +0.15 eV.", "The remaining notes are on the crystal's structure and ground state.", "The crystal lies 109 meV per atom above another structure of this formula, one from the Materials Project in space group C2/m too but with its atoms arranged differently.", "The ground state's moments on uranium are the spins alone, without the orbital moments that spin–orbit coupling brings. The real moments on uranium, and their order, may be quite different, and in many such metals they vanish."]}, "run_times": {"this_property": ["Our DFT code, r²SCAN single point with density of states (14 atoms, 308 k-points, 1,512-point k-mesh for the density of states, spin-polarised): 2.6 min on 16 vCPUs (AMD EPYC)."]}}